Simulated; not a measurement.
{"formula": "Sc2Au2In", "space_group": "P4/mbm", "property": "orbital make-up of the electronic states", "method": {"name": "r²SCAN, with Löwdin's projections of the states", "program": "our DFT code", "known_error": "In our tests on 61 crystals, our DFT code and VASP agreed within 0.05 eV on a centre and 1 point on a share nine times in ten, but another choice of orbitals often changes a share by 10 to 60% of itself, and typically moves a centre by 0.1 eV, or by 0.3 for an early metal's d and 0.7 for a metal's p."}, "notes": ["Our DFT code projects the states on free atoms' orbitals, made orthogonal by Löwdin's method, and our own script averages over energy, so counts and shares are approximate.", "A shell's centre is the mean energy of the middle 80% of its filled states, over all its element's atoms, and its marks are the means around their 10% and 90% points. Its count includes its share of the bonds, so a formally empty shell has one too.", "Energies are from the Fermi level, and states are counted down to −12 eV, or −17 for Sc 3d, In 5s and In 5p. A shell may have gaps between its marks, so its centre is a mean and needn't be a level. Weight in a distant band can pull a mark far out, and the centre too.", "Densities of states are of both spins, and are converged to about 5%, except beside narrow peaks and in dips. Those at the Fermi level are averaged over about 0.1 eV, so beside a steep edge they take in its tail.", "The rest of the states lies in shells that aren't named, such as most elements' outer s, or in no orbital, as between the atoms. Most metals' empty p shells aren't projected on, so their neighbours' counts and shares take in part of that weight.", "The d shell of Sc is wide enough to take in part of the neighbours' states, so its weight in the filled states and at the Fermi level can be too high.", "These states are calculated without spin–orbit coupling, which would split Au 5d and In 5p."], "structure": {"cell": {"a": 7.668, "c": 3.442}, "sites": [["Sc", "4g", 0.1658, 0.6658, 0], ["Au", "4h", 0.369, 0.869, 0.5], ["In", "2b", 0, 0, 0.5]], "relaxed_in": "r²SCAN", "starting_structure": "a calculated one from the Open Quantum Materials Database"}, "values": {"filled_shells": {"Sc 3d": {"electrons_per_atom": 1.9, "centre_eV": -2.33, "lower_mark_eV": -6.1, "upper_mark_eV": -0.2}, "Au 5d": {"electrons_per_atom": 9.5, "centre_eV": -5.35, "lower_mark_eV": -6.3, "upper_mark_eV": -4.2}, "In 5s": {"electrons_per_atom": 1.3, "centre_eV": -5.77, "lower_mark_eV": -8.1, "upper_mark_eV": -2.3}, "In 5p": {"electrons_per_atom": 2.6, "centre_eV": -2.7, "lower_mark_eV": -6.4, "upper_mark_eV": -0.5}}, "states_at_the_fermi_level_per_eV_per_atom": 0.46, "mean_states_per_eV_per_atom_in_ranges_from_the_fermi_level": {"−1.5 to 0 eV": 0.54, "−0.3 to 0 eV": 0.56, "0 to 0.3 eV": 0.41, "0 to 1.5 eV": 0.62}, "shares_at_the_fermi_level_percent": {"Sc 3d": 59, "In 5p": 12, "Au 5d": 5, "In 5s": 1, "the rest": 23}, "states_at_the_fermi_level_per_eV_per_atom_of_its_element": {"Sc 3d": 0.68, "Au 5d": 0.055, "In 5s": 0.027, "In 5p": 0.27}}, "ground_state": {"method": "r²SCAN", "program": "our DFT code", "energy_above_hull_meV_per_atom": 0, "magnetic_order": "none"}, "notes_on_the_results": {"notes": ["Within 1.5 eV of the Fermi level the density of states, per eV and atom and averaged over about 0.1 eV, is highest (1.25) at +1.15 eV. It stays above half of that from +0.93 to +1.33 eV. Within 1.5 eV of the Fermi level it is lowest (0.31) at the lower end of that range."]}, "run_times": {"this_property": ["Our DFT code, r²SCAN single point with density of states (10 atoms, 250 k-points, 1,539-point k-mesh for the density of states): 17 s on 16 vCPUs (AMD EPYC)."]}}